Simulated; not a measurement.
{"formula": "K2CuVTe4", "space_group": "Fddd", "property": "relaxed structure and formation energy", "method": {"name": "r²SCAN+rVV10", "program": "dft"}, "notes": ["A learned potential took the relaxation's first steps, and DFT finished it. No distortion of lower symmetry was looked for, except any that an order of spins or orbitals brings, so the crystal may be unstable against one.", "The values with spin–orbit coupling rest on a further run, with no atom moved. All the others leave it out.", "The hull is built from a list of measured and predicted phases of these elements, in the same method. Most of those were relaxed by a learned potential and then loosely by DFT, which in a few left the potential's cell as it was.", "In our tests the cohesive energies of 22 transition metals missed by 0.4 eV per atom on average, and a compound carries its elements' errors in proportion.", "The formation energy is relative to bcc K, fcc Cu, bcc V and trigonal Te.", "r²SCAN+rVV10 puts Cu's and Ag's filled d levels too high, so such a compound's gap is typically 0.6 to 1.1 eV too narrow, and can close."], "structure": {"origin_choice": 2, "cell": {"a": 5.962, "b": 13.957, "c": 25.01}, "sites": [["K", "16g", 0.125, 0.125, 0.4429], ["Cu", "8a", 0.125, 0.125, 0.125], ["V", "8b", 0.125, 0.125, 0.625], ["Te", "32h", 0.1149, 0.2712, 0.9335]], "relaxed_in": "r²SCAN+rVV10", "before_relaxation": {"source": "a calculated one, made by putting other elements into a structure from the Materials Project or the Crystallography Open Database and relaxing it with the learned potential PET-OMat", "space_group": "Fddd", "origin_choice": 2, "cell": {"a": 6.016, "b": 14.349, "c": 25.504}, "sites": [["K", "16g", 0.125, 0.125, 0.4427], ["Cu", "8a", 0.125, 0.125, 0.125], ["V", "8b", 0.125, 0.125, 0.625], ["Te", "32h", 0.1143, 0.2727, 0.9326]]}}, "values": {"formation_energy_eV_per_atom": -0.697, "energy_above_hull_meV_per_atom": 21, "cohesive_energy_eV_per_atom": 3.31, "band_gap_eV": 0.79, "gap_is_direct": false, "least_direct_gap_eV": 0.84, "density_g_per_cm3": 4.49, "volume_Å3_per_atom": 32.52, "magnetic_order": "none", "formation_energy_with_spin_orbit_eV_per_atom": -0.692, "band_gap_with_spin_orbit_eV": 0.74, "least_direct_gap_with_spin_orbit_eV": 0.82, "dimensions_of_bonding": 3, "is_polar": false, "nearest_neighbours_Å": {"V–Te": 2.51, "Cu–Te": 2.58, "K–Te": 3.57}, "neighbours": {"K": "8 Te at 3.57 to 3.76 Å", "Cu": "4 Te at 2.58 Å and 2 V at 2.98 Å [CuTe₄ tetrahedron]", "V": "4 Te at 2.51 Å and 2 Cu at 2.98 Å [VTe₄ tetrahedron]", "Te": "1 V at 2.51 Å, 1 Cu at 2.58 Å (V–Te–Cu 72°) and 4 K at 3.57 to 3.76 Å"}, "lowest_mixture_of_other_formulas": [{"formula": "VTe2", "space_group": "Pa-3", "share_of_atoms": 0.375, "formation_energy_eV_per_atom": -0.547, "structure_is_by_analogy": true}, {"formula": "K3Cu4Te4", "space_group": "Pbam", "share_of_atoms": 0.344, "formation_energy_eV_per_atom": -0.605, "structure_is_by_analogy": true}, {"formula": "K2Te2", "space_group": "Pbam", "share_of_atoms": 0.156, "formation_energy_eV_per_atom": -1.014, "structure_is_by_analogy": true}, {"formula": "K5Te3", "space_group": "I4/m", "share_of_atoms": 0.125, "formation_energy_eV_per_atom": -1.177, "structure_is_from": "the Materials Project"}], "energy_above_that_mixture_meV_per_atom": 21}, "notes_on_the_results": {"notes": ["Through its 4 Te, Cu shares edges with 2 V. Through its 4 Te, V shares edges with 2 Cu. That count leaves out K.", "Another structure of this formula, one from Alexandria in space group Fddd too but with its atoms arranged differently, lies 10 meV per atom above the crystal.", "No lower state came from starting with parallel spins.", "The band gap is indirect, from a point near k = (0.48, 0.01, 0.07) to the zone-boundary point k = (0, 0, 1). The least direct gap lies at the zone-boundary point k = (0, 0, 1). Here k is in the reciprocal axes of the conventional cell."], "on_the_method": {"known_error": "On compounds with a large volume per atom in our tests, it missed measured formation enthalpies by 0.06 eV per atom and volumes by 1.7% on average. Its competing phases and elements may have used any of our builds. Put on one zero, their energies agreed within 0.13 meV per atom in nine of ten, but about one magnetic run in fifty ended in another state."}}, "run_times": {"relaxation_and_ground_state": ["The learned potential PET-OMat, first guess at the structure, which DFT may not use (16 atoms): 9 s on 4 vCPUs (AMD EPYC).", "r²SCAN+rVV10 single point, 4 runs (16 atoms): from 14 s (30 k-points) to 31 s (20 k-points, spin-polarised) on 4 vCPUs (Intel Xeon), summing to 85 s.", "r²SCAN+rVV10 single point, 2 runs (16 atoms): 8 s (80 k-points) and 26 s (120 k-points) on 16 vCPUs (Intel Xeon).", "r²SCAN+rVV10 relaxation (16 atoms, 40 k-points, 6 steps): 16 s on 16 vCPUs (Intel Xeon).", "r²SCAN+rVV10 single point with band energies, 3 runs (16 atoms, 48 k-points): from 10 s (bands at 21 k-points) to 26 s (bands at 74 k-points) on 16 vCPUs (Intel Xeon), summing to 49 s.", "r²SCAN+rVV10+SOC single point with band energies (16 atoms, 30 k-points, bands at 10 k-points): 30 s on 16 vCPUs (Intel Xeon).", "Together these used 41 vCPU-minutes."]}}